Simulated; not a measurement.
{"formula": "KNaTe", "space_group": "Pnma", "property": "point defect", "of": {"defect": "I on Te's site"}, "method": {"name": "r²SCAN+rVV10 supercell at one k-point, searched from several starting structures in PBEsol, corrected for its size, and set against HSE06's band edges", "program": "VASP 6.6.1, with our DFT code for the band edges and the permittivity, and pydefect 0.10.1 for the correction", "known_error": "Twenty donors' levels were 0.15 eV from measured ones on average, but the seven deeper than 0.1 eV were 0.4 off and the worst 1.4; formation energies were 0.5 eV off for Schottky and Frenkel pairs, nearly all in halides, and a like calculation of neutral oxygen vacancies was 0.8 eV off."}, "notes": ["Charges from +1 to −1 were calculated, in a supercell of 48 atoms whose images lie 12.5 Å apart. There, at one k-point, VASP relaxed eight defect structures with PBEsol, and then, with r²SCAN+rVV10, the best at each charge that the defect held. A relaxation stops, often at its first step in the second functional, once it is predicted to gain under 4 meV more in the first or 8 meV in the second, and that gain is counted. One that runs out of steps may have up to 50 meV left. The size correction (after Kumagai and Oba) uses a static permittivity of 7.4 to 8.1 by axis.", "A DX centre isn't ruled out, since the search has missed that deep state of charge −1 in other such donors. Only the nearest neighbours are listed, so longer bonds may be left out. HSE06 often makes so wide a gap too narrow, by a few tenths of an eV or, in the widest, by over 2 eV, so levels may lie further from one edge or both than is given, and one just inside the true gap may be missed. The edges' error also passes into the formation energies of charged states, and of those with a shallow or localised carrier.", "The remaining notes are on the crystal's structure and ground state.", "The gap in r²SCAN+rVV10 is typically 20 to 30% too narrow, by our tests.", "With spin–orbit coupling a gap in r²SCAN+rVV10 is usually too narrow, so it needn't be nearer the real one than the gap without."], "structure": {"cell": {"a": 8.491, "b": 5.106, "c": 9.186}, "sites": [["K", "4c", 0.0113, 0.25, 0.1892], ["Na", "4c", 0.1473, 0.25, 0.5747], ["Te", "4c", 0.2767, 0.25, 0.8952]], "relaxed_in": "r²SCAN+rVV10", "starting_structure": "a measured one from the Crystallography Open Database"}, "values": {"host_band_gap_eV": 2.89, "stable_charges": [1, 0], "further_charges_may_be_stable": true, "transition_levels": [{"charges": "+1/0", "above_valence_band_eV": 2.84, "below_conduction_band_eV": 0.06, "kind": "shallow donor"}], "formation_energy_with_fermi_level_at_valence_band_top_eV": {"+1": -1.77, "0": 1.06}, "formation_energy_with_fermi_level_in_mid_gap_eV": -0.33, "growth_for_these_energies": {"favours_the_defect": "most", "chemical_potentials_from_elements_at_0_K_eV": {"I": -3.08, "Te": -3.31}, "in_equilibrium_with": ["elemental Na", "solid KI from the Materials Project"]}}, "ground_state": {"method": "r²SCAN+rVV10", "program": "our DFT code", "energy_above_hull_meV_per_atom": 0, "magnetic_order": "none"}, "notes_on_the_results": {"notes": ["Aligned by the mean electrostatic potential, HSE06's valence-band top lies 0.27 eV below r²SCAN+rVV10's, and its conduction-band bottom 0.04 eV below r²SCAN+rVV10's, whose gap is 2.66 eV with the supercell's settings. These values leave out spin–orbit coupling, which narrows the ground state's gap by 0.20 eV. Unless it is said below, a deep level stays put while those edges move, so its depth changes by that edge's shift.", "The level (+1/0) is shallow: no deeper state of its electron was found by a search that began in PBEsol, and a hydrogen-like model with a calculated band mass of 0.24 free-electron masses binds it by roughly 0.055 eV.", "At a charge of +1, it has 4 Na at 3.25 to 3.33 Å and 5 K at 3.67 to 3.77 Å, where Te had 4 Na at 3.11 to 3.16 Å and 5 K at 3.52 to 3.65 Å.", "I₂ is taken as no richer than at 1000 K and 1 bar, and all else is at 0 K. With the Fermi level less than 1.77 eV above the valence-band top its energy is below zero, so it would form until it had pushed the Fermi level back.", "The remaining notes are on the crystal's structure and ground state.", "An estimate puts this formula's other structure higher. It rests on a stored DFT result in our DFT code's r²SCAN, shifted by a fit to the scale of our DFT code's r²SCAN+rVV10. Only the shift depends on a structure that a learned potential relaxed."]}, "run_times": {"this_property": ["Our DFT code, r²SCAN single point, 2 runs (12 atoms): 6 s (24 k-points) and 15 s (90 k-points) on 4 vCPUs (Intel Xeon).", "Our DFT code, r²SCAN single point with band energies (12 atoms, 24 k-points, bands at 54 k-points): 7 s on 16 vCPUs (Intel Xeon).", "Our DFT code, r²SCAN single point with band energies, 2 runs (12 atoms, bands at 4 k-points): 9 s (24 k-points) and 12 s (54 k-points) on 4 vCPUs (Intel Xeon).", "Our DFT code, HSE06 single point (12 atoms, 45 k-points): 58 s on 16 vCPUs (Intel Xeon).", "Our DFT code, r²SCAN DFPT Γ-point phonons, permittivity and Born charges with their ground state (12 atoms, 54 k-points, 360-point k-mesh for the field's response in a reduced basis): 7.0 min on 16 vCPUs (Intel Xeon).", "pydefect, finite-size charge corrections, 7 runs: 2 to 4 s each on 4 vCPUs, summing to 18 s.", "Its runs, timed or not, include those on the perfect crystal, and any on an element, but not those behind its hull of competing phases."]}}